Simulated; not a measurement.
{"formula": "Ag2SnSeS2", "space_group": "Cmc2_1", "property": "point defect", "of": {"defect": "interstitial H"}, "method": {"name": "HSE06 supercell at one k-point, with the atoms held where r²SCAN+rVV10 left them after a search in PBEsol, and corrected for its size", "program": "VASP 6.6.1, with our DFT code for the band gap and the permittivities, and pydefect 0.10.1 for the correction"}, "notes": ["VASP then ran HSE06 on four of the defect's structures and on the perfect cell, with the atoms held. Those are the states that were stable in r²SCAN or might become so, and the hybrid hasn't tested any other charge. The valence-band top is the perfect cell's highest level, moved by r²SCAN's step from its k-point to the true top, and the gap of 1.0 eV is HSE06's by our DFT code. These values leave out spin–orbit coupling, which hardly changes the ground state's gap.", "Only its likeliest places were calculated, so a lower one may have been missed. Only the nearest neighbours are listed, so longer bonds may be left out.", "A shallow level's depth isn't the hybrid's own, since the model takes its mass and permittivity from the study in r²SCAN.", "The remaining notes are on the crystal's structure and ground state.", "r²SCAN+rVV10 puts Cu's and Ag's filled d levels too high, so such a compound's gap is typically 0.6 to 1.1 eV too narrow, and can close."], "caution": "Some of these results are doubtful; see the notes after them.", "values": {"host_band_gap_eV": 1.04, "stable_charges": [1, 0], "transition_levels": [{"charges": "+1/0", "above_valence_band_eV": 1.03, "below_conduction_band_eV": 0.01, "kind": "shallow donor"}]}, "structure": {"cell": {"a": 12.276, "b": 7.176, "c": 6.844}, "sites": [["Ag", "8b", 0.174, 0.1447, 0], ["Sn", "4a", 0, 0.3287, 0.4623], ["Se", "4a", 0, 0.3275, 0.8449], ["S", "8b", 0.164, 0.1797, 0.3644]], "relaxed_in": "r²SCAN+rVV10", "starting_structure": "a calculated one from the Alexandria database"}, "ground_state": {"method": "r²SCAN+rVV10", "program": "our DFT code", "energy_above_hull_meV_per_atom": 40, "magnetic_order": "none"}, "repeats": [{"of": "the study of a defect in HSE06", "report": ["Our DFT code repeated one HSE06 run for each charge that counts, on the structure that was picked from VASP's runs, with its own PAW files. Counting from the valence-band top, it has (+1/0) shallow, about 0.015 eV from the conduction-band bottom by a hydrogen-like model (shallow, about 0.014 eV from the conduction-band bottom by a hydrogen-like model). VASP's values are in brackets. Any hydrogen-like estimate comes from our DFT code's own mass. The gap, the step from the supercell's k-point to the true valence-band top and the permittivity weren't repeated. Our DFT code's orbitals weren't examined, so VASP's runs decide which states count. A shallow level is a hydrogen-like estimate, and the search for a deeper state wasn't repeated.", "VASP finds no acceptor level, and the states that our DFT code repeated give none."], "run_times": {"this_calculation": ["Our DFT code, HSE06 single point, 4 runs (1 k-point): from 80 s (49 atoms, charged cell) to 3.6 min (49 atoms, spin-polarised) on 16 vCPUs (Intel Xeon), summing to 7.8 min.", "pydefect, finite-size charge corrections, 2 runs: 2 to 3 s each on 4 vCPUs (AMD EPYC).", "Our DFT code, r²SCAN+rVV10 single point with band energies (12 atoms, 64 k-points, bands at 26 k-points): 50 s on 4 vCPUs (Intel Xeon).", "Together these used 2.1 vCPU-hours."]}}], "notes_on_the_results": {"notes": ["Charges from +1 to −1 were calculated, in a supercell of 48 atoms whose images lie 9.9 Å apart. There, at one mean-value k-point, away from Γ, VASP relaxed 13 defect structures with PBEsol, and then, with r²SCAN+rVV10, the best at each charge that the defect held. A relaxation stops, often at its first step in the second functional, once it is predicted to gain under 4 meV more in the first or 8 meV in the second, and that gain is counted. One that runs out of steps may have up to 50 meV left. The size correction (after Kumagai and Oba) uses a static permittivity of 9.7 to 12.4 by axis, from our DFT code's perturbation theory with r²SCAN. That functional gives this crystal a direct gap of only 0.46 eV, so the permittivity is a rough one, from a coarse k-mesh that avoids the points of high symmetry.", "As the Fermi level rises through the gap, the defect's charge goes from +1 to 0. (+1/0) is shallow: no deeper state of its electron was found, and a hydrogen-like model with a calculated band mass of 0.12 free-electron masses binds it by roughly 0.014 eV. No negative state was found to be stable in the gap (though the crossing (+1/−1) lies only 0.07 eV inside the conduction band).", "Counting from the valence-band top, the study from r²SCAN+rVV10's energies, in the same gap, has (+1/−1) at 1.00 eV.", "At a charge of +1, it has 1 S at 1.35 Å, and one Ag atom has moved 1.0 Å away from it.", "In r²SCAN+rVV10 the lowest state at a charge of −1 came from the proton's own structure, and lies 0.34 eV below the best from the other starting structures. From +1 to that state the H stays bonded to S, and one Sn–Se bond lengthens from 2.59 to 3.31 Å."], "on_the_method": {"known_error": "This sort of defect wasn't checked systematically, but donors' levels deeper than 0.1 eV were 0.3 eV from measured ones on average, and anion vacancies' 0.5 eV."}}, "run_times": {"this_property": ["Our DFT code, r²SCAN single point, 2 runs (12 atoms): 15 s (36 k-points) and 34 s (128 k-points) on 4 vCPUs (AMD EPYC).", "Our DFT code, r²SCAN single point with band energies (12 atoms, 96 k-points, bands at 92 k-points): 16 s on 16 vCPUs (AMD EPYC).", "Our DFT code, r²SCAN single point with band energies (12 atoms, 96 k-points, bands at 4 k-points): 20 s on 4 vCPUs (AMD EPYC).", "Our DFT code, HSE06 single point with band energies (12 atoms, 64 k-points, bands at 1 k-point): 2.4 min on 16 vCPUs (Intel Xeon).", "Our DFT code, r²SCAN single point with band energies (12 atoms, 64 k-points, bands at 4 k-points): 34 s on 4 vCPUs (Intel Xeon).", "Our DFT code, r²SCAN DFPT permittivity and Born charges with their ground state (12 atoms, 36 k-points): 4.0 min on 16 vCPUs (Intel Xeon).", "Our DFT code, r²SCAN DFPT Γ-point phonons with their ground state (12 atoms, 36 k-points): 17 min on 16 vCPUs (Intel Xeon).", "pydefect, finite-size charge corrections, 21 runs: 2 to 4 s each on 4 vCPUs, summing to 57 s.", "Its runs, timed or not, include those on the perfect crystal, and the semilocal search for the defect's structures."]}}